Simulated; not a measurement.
{"material": "amorphous SiO₂/largely crystalline HfO₂ with an oxide layer of 75% Y and 25% Ga", "family": "dipole layers between amorphous silica and largely crystalline hafnia", "design": {"dopant": "Ga", "codopant": "Y", "share": 75}, "added_cations_1e14_per_cm2": {"Ga": 1.81, "Y": 5.44}, "method": "Learned potentials made this structure. NEP89 quenched the two films, and PET-MAD relaxed them, and then, with every mass set to 25 u, melted the middle of the stack at 5000 K, held it at 3200 K for 4.5 ps, cooled it to 1400 K in 9 ps and then to 100 K, and relaxed it. r²SCAN at 500 eV (PAW, Γ point, dipole correction) then relaxed it for up to 12 steps, towards 0.12 eV/Å. Atoms tagged 0 stayed where the potentials put them, and those tagged 2 moved as one body. The undoped stacks' and crystalline oxides' values were calculated beforehand in the DFT code, with the same PAW files. A threshold shift is the vacuum step of a blank, which is the same stack with a layer of HfO₂, less this stack's.", "check_against_measurements": "This method missed its check: for six elements, differences between mean shifts were 0.32 V off, where 0.25 was allowed and predicting no change gives 0.44. That supports a large change's direction, and not its size. The other quantities are unchecked. No measured shift was compared for Ga. Measured with Y alone, in other stacks: −0.14 V for 0.1 nm of its oxide, and −0.22 V for 0.7 nm (Zheng et al., IEEE Transactions on Electron Devices, 2022).", "limits": "There is no silicon channel, gate metal or fixed charge, and the layer was put at the interface by hand. The potentials have no explicit long-range electrostatics. PET-MAD's energies favour large dipoles more than r²SCAN's do, so it probably exaggerates differences between layers. The slab's free faces can set its gap. The melt's height is fixed by an assumed volume for each oxide, which the added thickness mostly repeats.", "note": "This is one small glass. Its step scatters from glass to glass by 0.6 to 1.2 V, depending on the layer, so only the mean of many is a prediction. A state's shares are as the DFT code divides it among the atoms, and another division would give other shares.", "zero_of_the_shifts": "The blank only adds HfO₂ to HfO₂, which should shift nothing, yet its vacuum step lies 0.26 ± 0.05 V from that of the stack with no layer, for an unknown cause. So the zero of these shifts is unsure by about that much, and those from the blank were mostly more negative than the measured ones. This layer's mean shift is negative from the blank and positive from the stack with no layer, so the calculation doesn't show which way it moves a threshold.", "threshold_shift_of_all_cells_V": {"mean": -0.229, "standard_error": 0.067, "cells": 128, "mean_from_the_stack_with_no_layer": 0.036}, "r2SCAN": {"vacuum_step_hafnia_less_silica_eV": -2.087, "slab_gap_eV": 3.642, "highest_filled_state_shares": {"O": 0.95, "Si": 0.03, "Hf": 0.0, "Y": 0.01, "Ga": 0.0}, "lowest_empty_state_shares": {"O": 0.4, "Si": 0.0, "Hf": 0.6, "Y": 0.0, "Ga": 0.0}, "threshold_shift_V": 0.562, "largest_force_left_eV_per_angstrom": 0.102, "dopants": {"Ga": {"effective_coordination_number": 3.77, "oxygen_bond_angstrom": 1.857, "share_of_its_oxygens_on_Si": 0.5, "share_of_its_oxygens_on_Hf": 0.5}, "Y": {"effective_coordination_number": 4.89, "oxygen_bond_angstrom": 2.242, "share_of_its_oxygens_on_Si": 0.48, "share_of_its_oxygens_on_Hf": 0.48}}, "Si_O_Si_bridges": 41, "oxygens_on_one_Si": 14, "O_O_bonds": 0}, "structure_from_the_learned_potentials": {"cell_angstrom": [10.5, 10.5, 29.0], "elements": "O Si Si O O O Si O O O O Si O Si Si O Si Si O O O Si Si O O O O O O O O O Si O O O Si Si O O O Si O O O O Si O Si O Si O O O O Si O O Si Si O O Si Si O O Si O Si O O O Hf O O Hf O O Hf O O O Hf Hf Hf O O Hf O O Hf O O Hf O O O Hf O O O O O O Hf Hf O O O O O O O O O O O Hf Hf O O O O O O Hf Hf O O Hf O O Hf Hf Hf O O O O Hf O Hf Hf Hf O O O Y O Y O Y Y O O Y Ga Ga O O O O O Y", "tags": "11011110011110101111101110110111100101000000001100000110011111001001000012212211222112212211122211111112211121121222122111212212221122222111122111111111111111111111", "positions_angstrom": [[1.753, 2.567, 9.34], [1.761, 8.145, 9.377], [0.545, 3.571, 8.791], [2.839, 1.061, 11.249], [10.457, 4.317, 10.071], [6.43, 3.448, 12.574], [4.909, 2.319, 15.039], [4.433, 6.752, 5.204], [5.133, 9.379, 5.7], [8.983, 7.443, 12.042], [4.858, 5.514, 9.431], [10.313, 4.15, 11.668], [0.384, 0.242, 12.874], [8.955, 9.348, 6.841], [7.6, 7.097, 12.842], [5.259, 4.156, 5.26], [1.416, 5.212, 13.893], [9.347, 7.841, 10.535], [8.566, 5.977, 16.953], [5.051, 10.226, 10.523], [6.708, 5.971, 12.005], [8.358, 6.497, 8.095], [3.555, 10.072, 11.179], [4.122, 2.083, 13.653], [3.324, 3.658, 11.227], [4.256, 7.725, 7.642], [8.845, 6.597, 9.614], [0.191, 2.657, 12.226], [6.817, 6.023, 8.018], [8.083, 6.417, 14.225], [8.747, 4.305, 11.992], [2.202, 3.8, 14.015], [5.58, 0.754, 9.376], [9.848, 2.943, 7.817], [9.446, 10.3, 8.055], [6.719, 8.4, 13.101], [4.066, 5.213, 5.638], [3.102, 2.389, 10.287], [5.896, 3.523, 7.671], [5.955, 1.586, 5.745], [10.474, 4.151, 5.528], [6.244, 3.152, 6.125], [1.408, 8.662, 7.878], [2.59, 8.597, 5.637], [10.284, 9.016, 5.915], [8.441, 7.936, 7.415], [7.209, 4.473, 11.577], [0.43, 8.004, 10.288], [6.064, 0.06, 6.359], [7.864, 3.404, 5.938], [1.165, 8.214, 6.345], [2.559, 4.74, 5.191], [1.379, 4.453, 7.694], [7.222, 0.89, 9.497], [4.536, 2.023, 9.521], [1.242, 4.994, 6.142], [0.971, 6.608, 6.174], [2.521, 6.699, 9.251], [9.853, 1.186, 12.128], [8.681, 0.13, 9.51], [9.637, 0.979, 10.509], [6.978, 4.172, 10.003], [9.262, 3.897, 6.602], [3.867, 6.323, 8.431], [2.722, 9.182, 10.115], [5.434, 0.229, 7.858], [4.122, 8.143, 6.044], [8.487, 9.158, 10.168], [6.134, 4.733, 8.732], [9.126, 5.378, 7.244], [7.634, 10.082, 6.202], [3.843, 5.244, 7.237], [4.043, 2.064, 18.228], [5.521, 7.674, 21.993], [5.52, 10.398, 21.799], [2.03, 0.002, 19.756], [9.02, 7.674, 21.991], [7.272, 5.188, 23.754], [10.176, 3.886, 16.349], [5.189, 0.308, 18.016], [9.023, 10.397, 21.8], [0.27, 2.747, 23.804], [9.02, 3.895, 23.381], [7.303, 7.33, 17.989], [7.05, 0.983, 18.353], [3.77, 5.188, 23.754], [9.019, 2.423, 21.991], [5.369, 5.155, 19.604], [3.77, 7.996, 23.806], [7.27, 2.746, 23.809], [0.48, 7.287, 17.974], [8.899, 0.295, 17.875], [8.428, 1.29, 12.905], [9.022, 9.144, 23.383], [0.271, 7.996, 23.805], [0.271, 10.439, 23.756], [6.726, 6.98, 20.035], [1.727, 4.887, 19.622], [5.434, 3.87, 15.072], [2.626, 6.296, 13.826], [0.328, 3.654, 20.024], [7.203, 4.389, 19.954], [2.29, 7.929, 17.24], [0.27, 5.189, 23.754], [2.021, 3.894, 23.38], [8.83, 3.39, 19.913], [7.682, 1.621, 20.108], [3.53, 1.371, 20.123], [7.27, 10.437, 23.756], [3.518, 9.142, 19.628], [7.134, 9.663, 19.512], [9.022, 5.148, 21.796], [0.722, 6.588, 19.974], [2.021, 10.397, 21.799], [5.521, 5.148, 21.798], [5.521, 2.423, 21.994], [7.464, 8.438, 16.23], [5.521, 3.895, 23.381], [7.27, 6.559, 22.28], [0.885, 5.195, 17.747], [5.99, 5.722, 17.794], [0.179, 0.851, 20.191], [2.021, 2.422, 21.991], [10.343, 8.196, 16.163], [3.771, 2.747, 23.807], [3.77, 1.308, 22.282], [9.271, 9.828, 19.612], [7.271, 7.996, 23.808], [2.02, 5.148, 21.798], [2.021, 9.144, 23.382], [0.532, 2.191, 15.948], [9.086, 7.936, 18.797], [0.27, 6.558, 22.28], [5.522, 9.144, 23.383], [0.269, 1.308, 22.281], [2.02, 7.674, 21.989], [3.77, 10.438, 23.757], [8.835, 3.276, 17.898], [3.651, 3.988, 19.066], [3.783, 9.206, 17.417], [3.991, 6.516, 20.21], [7.27, 1.308, 22.282], [3.77, 6.559, 22.28], [5.42, 8.646, 20.064], [6.338, 1.426, 14.982], [1.87, 10.277, 15.125], [0.623, 9.304, 18.774], [1.89, 1.575, 13.829], [2.503, 0.491, 17.834], [7.006, 4.225, 16.642], [8.495, 3.464, 15.159], [0.503, 0.041, 16.669], [4.168, 4.281, 13.042], [3.878, 2.06, 16.238], [5.988, 2.721, 18.009], [2.664, 8.477, 14.299], [8.895, 7.26, 15.579], [7.556, 2.559, 13.848], [4.419, 9.012, 15.521], [3.553, 9.461, 12.654], [0.668, 5.26, 12.431], [5.382, 8.189, 18.107], [0.3, 5.328, 15.057], [6.315, 9.583, 14.738]]}, "structure_after_r2SCAN": {"cell_angstrom": [10.5, 10.5, 29.0], "elements": "O Si Si O O O Si O O O O Si O Si Si O Si Si O O O Si Si O O O O O O O O O Si O O O Si Si O O O Si O O O O Si O Si O Si O O O O Si O O Si Si O O Si Si O O Si O Si O O O Hf O O Hf O O Hf O O O Hf Hf Hf O O Hf O O Hf O O Hf O O O Hf O O O O O O Hf Hf O O O O O O O O O O O Hf Hf O O O O O O Hf Hf O O Hf O O Hf Hf Hf O O O O Hf O Hf Hf Hf O O O Y O Y O Y Y O O Y Ga Ga O O O O O Y", "tags": "11011110011110101111101110110111100101000000001100000110011111001001000012212211222112212211122211111112211121121222122111212212221122222111122111111111111111111111", "positions_angstrom": [[1.74, 2.556, 9.33], [1.772, 8.15, 9.366], [0.545, 3.571, 8.791], [2.826, 1.07, 11.221], [10.446, 4.324, 10.053], [6.448, 3.433, 12.521], [4.933, 2.264, 14.927], [4.433, 6.752, 5.204], [5.133, 9.379, 5.7], [9.012, 7.423, 12.024], [4.861, 5.511, 9.431], [10.318, 4.13, 11.643], [0.397, 0.193, 12.781], [8.955, 9.348, 6.841], [7.593, 7.077, 12.756], [5.259, 4.156, 5.26], [1.46, 5.134, 13.833], [9.366, 7.85, 10.519], [8.551, 5.95, 16.848], [5.062, 10.252, 10.526], [6.711, 5.963, 11.907], [8.358, 6.497, 8.095], [3.557, 10.089, 11.143], [4.203, 2.031, 13.515], [3.328, 3.666, 11.179], [4.256, 7.725, 7.642], [8.866, 6.605, 9.605], [0.195, 2.635, 12.187], [6.817, 6.023, 8.018], [8.014, 6.362, 14.139], [8.757, 4.3, 11.982], [2.231, 3.716, 13.943], [5.585, 0.764, 9.366], [9.848, 2.943, 7.817], [9.446, 10.3, 8.055], [6.737, 8.4, 12.981], [4.066, 5.213, 5.638], [3.098, 2.394, 10.251], [5.896, 3.523, 7.671], [5.955, 1.586, 5.745], [10.474, 4.151, 5.528], [6.244, 3.152, 6.125], [1.408, 8.662, 7.878], [2.59, 8.597, 5.637], [10.284, 9.016, 5.915], [8.441, 7.936, 7.415], [7.23, 4.461, 11.534], [0.448, 8.021, 10.288], [6.064, 0.06, 6.359], [7.864, 3.404, 5.938], [1.165, 8.214, 6.345], [2.559, 4.74, 5.191], [1.379, 4.453, 7.694], [7.225, 0.897, 9.487], [4.525, 2.02, 9.489], [1.242, 4.994, 6.142], [0.971, 6.608, 6.174], [2.527, 6.701, 9.261], [9.873, 1.165, 12.067], [8.681, 0.135, 9.493], [9.646, 1.005, 10.453], [7.002, 4.142, 9.968], [9.262, 3.897, 6.602], [3.867, 6.323, 8.431], [2.74, 9.198, 10.08], [5.434, 0.229, 7.858], [4.122, 8.143, 6.044], [8.501, 9.169, 10.172], [6.134, 4.733, 8.732], [9.126, 5.378, 7.244], [7.634, 10.082, 6.202], [3.843, 5.244, 7.237], [3.996, 1.99, 18.067], [5.473, 7.592, 21.819], [5.472, 10.315, 21.625], [1.984, -0.071, 19.588], [8.972, 7.591, 21.817], [7.224, 5.105, 23.58], [10.19, 3.8, 16.223], [5.135, 0.226, 17.868], [8.975, 10.315, 21.626], [0.222, 2.664, 23.63], [8.973, 3.812, 23.207], [7.262, 7.286, 17.852], [7.0, 0.897, 18.176], [3.722, 5.106, 23.58], [8.971, 2.341, 21.817], [5.324, 5.075, 19.424], [3.722, 7.914, 23.632], [7.222, 2.664, 23.636], [0.42, 7.22, 17.832], [8.857, 0.234, 17.695], [8.448, 1.244, 12.848], [8.974, 9.061, 23.209], [0.223, 7.914, 23.632], [0.224, 10.356, 23.583], [6.671, 6.907, 19.876], [1.702, 4.824, 19.462], [5.423, 3.819, 15.005], [2.693, 6.198, 13.752], [0.296, 3.613, 19.905], [7.169, 4.308, 19.77], [2.224, 7.885, 17.093], [0.222, 5.106, 23.58], [1.973, 3.811, 23.207], [8.805, 3.322, 19.764], [7.66, 1.531, 19.925], [3.493, 1.299, 19.96], [7.222, 10.354, 23.582], [3.475, 9.076, 19.477], [7.091, 9.59, 19.344], [8.974, 5.065, 21.623], [0.68, 6.525, 19.823], [1.974, 10.314, 21.625], [5.473, 5.066, 21.624], [5.473, 2.341, 21.82], [7.418, 8.411, 16.093], [5.473, 3.812, 23.207], [7.222, 6.477, 22.107], [0.858, 5.128, 17.619], [5.954, 5.669, 17.637], [0.142, 0.806, 20.025], [1.973, 2.34, 21.818], [10.295, 8.156, 16.023], [3.723, 2.665, 23.633], [3.722, 1.225, 22.108], [9.223, 9.788, 19.443], [7.223, 7.913, 23.634], [1.972, 5.065, 21.624], [1.973, 9.061, 23.208], [0.528, 2.106, 15.838], [9.044, 7.89, 18.666], [0.222, 6.476, 22.106], [5.474, 9.062, 23.209], [0.221, 1.226, 22.107], [1.972, 7.592, 21.816], [3.723, 10.355, 23.584], [8.841, 3.236, 17.753], [3.605, 3.91, 18.892], [3.739, 9.135, 17.264], [3.938, 6.422, 20.041], [7.222, 1.226, 22.109], [3.722, 6.477, 22.106], [5.371, 8.583, 19.904], [6.375, 1.393, 14.924], [1.895, 10.199, 15.016], [0.571, 9.239, 18.632], [1.978, 1.475, 13.695], [2.458, 0.428, 17.68], [7.016, 4.165, 16.552], [8.513, 3.434, 15.048], [0.466, -0.042, 16.507], [4.19, 4.276, 12.985], [3.859, 1.948, 16.073], [5.946, 2.647, 17.879], [2.633, 8.389, 14.187], [8.845, 7.222, 15.461], [7.577, 2.525, 13.756], [4.401, 8.893, 15.39], [3.534, 9.49, 12.622], [0.697, 5.229, 12.387], [5.331, 8.119, 17.96], [0.34, 5.278, 14.983], [6.261, 9.553, 14.609]]}, "run_times": ["melt and quench of 2 cells with the learned potential PET-MAD, 64 runs (164 atoms): 2,831 to 5,038 s each on 4 vCPUs (AMD EPYC, Intel Xeon).", "r²SCAN relaxation, 128 runs (164 atoms): 103 to 878 s each on 16 vCPUs (AMD EPYC, Intel Xeon).", "HSE06 single point, 4 runs (164 atoms): 434 to 702 s each on 16 vCPUs (AMD EPYC, Intel Xeon)."]}